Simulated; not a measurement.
{"formula": "SrMgP3O2N5", "space_group": "P2_1/c", "property": "point defect", "of": {"defect": "Li on Mg's site"}, "method": {"name": "r²SCAN supercell at one k-point, searched from several starting structures in PBEsol, corrected for its size, and set against HSE06's band edges", "program": "VASP 6.6.1, with our DFT code for the band edges and the permittivity, and pydefect 0.10.1 for the correction", "known_error": "Twenty-four acceptors' levels were 0.26 eV from measured ones on average, and mostly too deep, and localised holes were up to 0.8 eV too deep; formation energies were 0.5 eV off for Schottky and Frenkel pairs, nearly all in halides, and a like calculation of neutral oxygen vacancies was 0.8 eV off."}, "notes": ["Charges from +1 to −1 were calculated, in a supercell of 96 atoms whose images lie 9.6 Å apart. There, at one mean-value k-point, away from Γ, VASP relaxed eight defect structures with PBEsol, and then, with r²SCAN, the best at each charge that the defect held. A relaxation stops, often at its first step in the second functional, once it is predicted to gain under 4 meV more in the first or 8 meV in the second, and that gain is counted. One that runs out of steps may have up to 50 meV left. The size correction (after Kumagai and Oba) uses a static permittivity of 9.3 to 10.6 by axis.", "The remaining notes are on the crystal's structure and ground state.", "The gap in r²SCAN is typically 20 to 30% too narrow, by our tests."], "caution": "Some of these results are doubtful; see the notes after them.", "values": {"host_band_gap_eV": 5.62, "stable_charges": [0, -1], "further_charges_may_be_stable": true, "transition_levels": [{"charges": "0/-1", "above_valence_band_eV": 0.98, "below_conduction_band_eV": 4.63, "kind": "hole localised at the defect"}], "formation_energy_with_fermi_level_at_valence_band_top_eV": {"0": 1.87, "-1": 2.85}, "formation_energy_with_fermi_level_in_mid_gap_eV": 0.04, "growth_for_these_energies": {"favours_the_defect": "most", "chemical_potentials_from_elements_at_0_K_eV": {"Li": -1.78, "Mg": -2.42}, "in_equilibrium_with": ["N₂ gas at 1000 K and 1 bar", "solid SrP₂N₄ from the Materials Project", "solid Sr₃(PO₄)₂ from the Materials Project", "solid SrP₇ (structure by analogy)", "solid LiPN₂ from the Materials Project"]}, "unpaired_electrons": {"0": 1, "-1": 0}, "capture_of_a_carrier": {"charge_before": 0, "captures": "electron", "zero_phonon_line_eV": 4.63, "relaxation_energy_eV": 0.81, "mean_phonon_energy_meV": 99, "huang_rhys_factor": 8.2, "classical_barrier_to_nonradiative_capture_eV": 4.51, "emission_peak_if_radiative_eV": 3.82, "emission_width_at_300_K_eV": 0.68}}, "structure": {"cell": {"a": 6.942, "b": 6.622, "c": 13.954, "beta": 118.42}, "sites": [["Sr", "4e", 0.0188, 0.2457, 0.3935], ["Mg", "4e", 0.4797, 0.0065, 0.115], ["P", "4e", 0.2242, 0.2406, 0.7102], ["P", "4e", 0.2408, 0.7245, 0.9116], ["P", "4e", 0.4366, 0.5172, 0.1195], ["O", "4e", 0.2125, 0.0917, 0.1298], ["O", "4e", 0.2788, 0.55, 0.4502], ["N", "4e", 0.0142, 0.6997, 0.7992], ["N", "4e", 0.2295, 0.5822, 0.0029], ["N", "4e", 0.3243, 0.0239, 0.6971], ["N", "4e", 0.3911, 0.2046, 0.3381], ["N", "4e", 0.4478, 0.6889, 0.8898]], "relaxed_in": "r²SCAN", "starting_structure": "a calculated one from the Materials Project"}, "ground_state": {"method": "r²SCAN", "program": "our DFT code", "energy_above_hull_meV_per_atom": 0, "magnetic_order": "none"}, "notes_on_the_results": {"notes": ["Aligned by the mean electrostatic potential, HSE06's valence-band top lies 0.65 eV below r²SCAN's, and its conduction-band bottom 0.20 eV above r²SCAN's, whose gap is 4.77 eV with the supercell's settings. Unless it is said below, a deep level stays put while those edges move, so its depth changes by that edge's shift.", "At the level (0/−1) the hole is localised on and around one N (one with 1 Li, 2 P and 1 Sr neighbours). Its energy is taken from the orbital that it empties, in the distorted cell with that orbital filled, since r²SCAN would spread it out, and moves with the valence-band top from r²SCAN to HSE06. It isn't known whether the defect can turn positive, since no starting structure put a second hole into the first one's distortion.", "At a charge of −1, it has 3 O at 2.00 to 2.43 Å and 3 N at 2.10 to 2.43 Å, where Mg had 3 O at 2.04 to 2.27 Å and 3 N at 2.09 to 2.32 Å. At a charge of 0 the defect has the localised hole. 43% of its orbital is on one N, with 37% in all on three more N nearby. The first N's 2 bonds to P, of 1.61 Å, lengthen by 0.04 Å, its bond to Li, of 2.43 Å, lengthens by 0.10 Å, and its bond to Sr, of 2.69 Å, lengthens by 0.11 Å.", "At a charge of 0 the defect can capture an electron from the conduction-band bottom, which frees 4.63 eV. The atoms then move, by 1.9 amu^½ Å in mass-weighted distance, and give 0.81 eV to phonons, so the emission peaks at 3.82 eV. Of that relaxation, 0.29 eV is the correction for the cell's size, mostly for the ions' polarisation beyond it. The motion and its forces are only those within the cell. By the forces that set off that motion, the phonons' mean energy is 99 meV, and so the Huang–Rhys factor is 8.2. That makes the band 0.67 eV wide at half its height in the cold, and 0.68 eV at 300 K. The two states' parabolas cross 4.5 eV up, which is the classical barrier to capture without light. Any error in HSE06's gap passes into these energies. Stiff modes rule the phonons' mean energy, so the Huang–Rhys factor is a lower bound. The electron is taken from its band's edge, though by this method it first traps itself in this crystal, by 0.66 eV, which would lower the zero-phonon line by as much. In our tests in GaN, this method's emission peaks were 0.15 to 0.9 eV too low.", "By this method a hole also traps itself in the perfect crystal, by 0.43 eV, so no more than the rest of its depth binds it to the defect.", "N₂ and O₂ are taken as no richer than at 1000 K and 1 bar, and all else is at 0 K. With the Fermi level less than 2.76 eV below the conduction-band bottom its energy is below zero, so it would form until it had pushed the Fermi level back.", "Only the nearest neighbours are listed, so longer bonds may be left out. HSE06 often makes so wide a gap too narrow, by a few tenths of an eV or, in the widest, by over 2 eV, so levels may lie further from one edge or both than is given, and one just inside the true gap may be missed. The edges' error also passes into the formation energies of charged states, and of those with a shallow or localised carrier."]}, "run_times": {"this_property": ["Our DFT code, r²SCAN single point (48 atoms, 18 k-points): 12 s on 16 vCPUs (Intel Xeon).", "Our DFT code, HSE06 single point with band energies (48 atoms, 8 k-points, bands at 1 k-point): 92 s on 16 vCPUs (AMD EPYC).", "Our DFT code, r²SCAN single point with band energies (48 atoms, 36 k-points, bands at 4 k-points): 18 s on 16 vCPUs (Intel Xeon).", "Our DFT code, r²SCAN DFPT Γ-point phonons, permittivity and Born charges with their ground state (48 atoms, 18 k-points, further k-points of its own for the field's response): 2.3 min on 16 vCPUs (AMD EPYC).", "pydefect, finite-size charge corrections, 17 runs: 2 to 4 s each on 4 vCPUs (AMD EPYC), summing to 42 s.", "Its runs, timed or not, include those on the perfect crystal, and any on an element, but not those behind its hull of competing phases."]}}